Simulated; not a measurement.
{"formula": "C4H12AlN", "space_group": "P2_1/c", "property": "spin–orbit splittings at the band edges", "method": {"name": "r²SCAN with spin–orbit coupling", "program": "dft", "known_error": "In our tests on 11 semiconductors with no atom heavier than tellurium, r²SCAN's split-off energies were typically 5% under the measured ones (in Carrier and Wei, arXiv:cond-mat/0403409), while its gaps are usually too narrow, and its spin splittings have had only one test against measurement (Sakano et al., arXiv:1205.3005)."}, "notes": ["The bands, and so the gap, were made self-consistent with spin–orbit coupling, with no atom moved.", "The crystal has an inversion, which with time reversal keeps every level twofold, so no band's spins are split.", "Coordinates of k are in the reciprocal axes of the conventional cell.", "The remaining notes are on the crystal's structure and ground state.", "In a crystal of molecules, the gap in r²SCAN+rVV10 was typically 35 to 45% narrower than by G₀W₀ in our tests."], "values": {"r²SCAN_gap_without_the_coupling_eV": 5.64, "r²SCAN_gap_with_the_coupling_eV": 5.64, "valence_top_at": "zone-boundary point k = (0, 0.5, 0)", "conduction_bottom_at": "near k = (0.29, 0, 0.33)", "valence_spin_splitting_meV": 0, "valence_spin_splitting_coefficient_α_eV_Å": 0, "conduction_spin_splitting_meV": 0, "conduction_spin_splitting_coefficient_α_eV_Å": 0}, "structure": {"cell": {"a": 7.145, "b": 12.754, "c": 6.946, "beta": 86.08}, "sites": [["N", "4e", 0.134, 0.0052, 0.1347], ["H", "4e", 0.0405, 0.6301, 0.7839], ["H", "4e", 0.0998, 0.6871, 0.415], ["H", "4e", 0.1373, 0.1877, 0.3518], ["H", "4e", 0.1247, 0.5322, 0.9334], ["H", "4e", 0.266, 0.5152, 0.2283], ["H", "4e", 0.2556, 0.1408, 0.0116], ["H", "4e", 0.3395, 0.6835, 0.9057], ["H", "4e", 0.3779, 0.2163, 0.3005], ["H", "4e", 0.3119, 0.1056, 0.4413], ["H", "4e", 0.369, 0.6674, 0.653], ["H", "4e", 0.4188, 0.0547, 0.1036], ["H", "4e", 0.4549, 0.571, 0.8086], ["Al", "4e", 0.1167, 0.5636, 0.3851], ["C", "4e", 0.1513, 0.5715, 0.7944], ["C", "4e", 0.2756, 0.1528, 0.3181], ["C", "4e", 0.2792, 0.0891, 0.1332], ["C", "4e", 0.3404, 0.6258, 0.7897]], "relaxed_in": "r²SCAN+rVV10", "starting_structure": "a measured one from the Crystallography Open Database"}, "ground_state": {"method": "r²SCAN+rVV10", "program": "dft", "energy_above_hull_meV_per_atom": 216, "magnetic_order": "none"}, "notes_on_the_results": {"notes": ["Without the coupling, neither edge is a threefold level that lies clear of the other bands, so no split-off energy is given.", "The remaining notes are on the crystal's structure and ground state.", "Its volume ends 10% smaller than in the measured structure from which it began. The calculation leaves out thermal and zero-point expansion."]}, "run_times": {"this_property": ["r²SCAN single point, 2 runs (72 atoms): 6 s (16 k-points) and 11 s (64 k-points) on 16 vCPUs (AMD EPYC).", "r²SCAN single point with band energies, 3 runs (72 atoms, 16 k-points): from 10 s (bands at 10 k-points) to 16 s (bands at 69 k-points) on 16 vCPUs (AMD EPYC), summing to 37 s.", "r²SCAN+SOC single point with band energies (72 atoms, 16 k-points, with a search for the band edges over many further k-points): 25 s on 16 vCPUs (AMD EPYC).", "Together these used 21 vCPU-minutes."]}}